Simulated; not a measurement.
{"subject": "Diffusion of one B adatom on Au(111)", "series": ["Adatoms on Au(111), in which the adatom changes", "B adatoms on metals' close-packed faces, in which the substrate's metal changes"], "substrate": "The cell has Au₆₄ and one adatom, in 11.60 × 11.60 Å at 60°, and is 22.6 Å high. It was cut from the fcc crystal (a = 4.101 Å in r²SCAN+rVV10), with close-packed rows along x, and its lowest 32 atoms are held. The clean slab was relaxed in each semilocal method, also from one random shake, which found nothing lower by over 0.02 eV. No other reconstruction was tried, whatever the real face does.", "method": {"r²SCAN+rVV10": "Plane-wave PAW in the DFT code, with a cutoff of 450 eV (the middle of a smooth one), 3 × 3 k-points centred on Γ, Gaussian smearing of 0.15 eV extrapolated to zero, and a dipole correction. Sites and saddles were run without spin, unless a test of each found a lower magnetic state. Each site and saddle is converged to 0.03 eV/Å on DFT's own forces, and each saddle's DFT curvature along its path is negative or nearly zero, unless a doubt says otherwise. Forces had an SCF tolerance of 1e-6 eV an atom, which is looser than the default. Each energy had the default, and the program's search for lower electronic states.", "PBEsol": "Converged in the same way at its own lattice constant (-0.4%), with a cutoff of 420 eV. Its points began at r²SCAN+rVV10's, and it had no search of its own for other sites or paths.", "RPBE": "Converged in the same way at its own lattice constant (+2.4%), with a cutoff of 420 eV. Its points began at r²SCAN+rVV10's, and it had no search of its own for other sites or paths.", "search": "The learned potential PET-MAD-S v1.6.0 and then PET-OMAD-S v1.0.0, corrected to this case's 9 r²SCAN+rVV10 points, proposed the structures. From 6 unlike places it found 3 sites and traced 4 paths between sites. Exchange with the surface's atoms isn't covered. Every energy here is DFT's, but which sites a saddle joins, and the stability of each point in other directions, rest on that corrected potential.", "left_out": "The energies have no zero-point or thermal part, and no spin–orbit coupling. The cell is neutral, and the surface has no defects but those named."}, "known_errors": ["Against 87 measured barriers on flat faces, mostly of metals, r²SCAN+rVV10's median error is 26% (0.08 eV), more often too high than too low, which misses our mark of 20%. Between cases that share an adatom or a substrate and differ by over 0.1 eV, it has the right order in 169 of 186 pairs, with a mean error of 47% of the mean difference. The measurements have errors too, and those of different laboratories sometimes differ severalfold. On the 67 that all three have, the median errors are 25% in r²SCAN+rVV10, 26% in PBEsol and 19% in RPBE.", "Against 26 measured adsorption energies of metal atoms, nearly all on metals, r²SCAN+rVV10's median error is 26% (0.53 eV; always guessing the measured median gives 15%), and it binds too strongly in 21. That misses our mark of 10%.", "A harder search from other starts, begun on another potential, was made for 24 random cases of this sort. It changed none of 31 barriers by over 0.03 eV, and 2 more had a value in only one of the searches. Rearranged structures are only met by chance, and it met one over 0.1 eV below the usual search's lowest in 1 of those cases. In one its lowest site was 1.6 eV (20%) higher.", "In 15 random cases on flat metals, two more layers with a finer k-mesh and more vacuum changed barriers by a mean of 0.01 eV (2% of their mean size) and at most 0.03 eV, and adsorption energies by a mean of 0.04 eV (1% or less of their mean size) and at most 0.14 eV. In 1 case the larger cell gave no barrier. In one more the two cells' lowest sites were unlike structures, 2.8 eV apart.", "In 11 random cases on flat metals, a wider cell changed barriers by a mean of 0.01 eV (3% of their mean size) and at most 0.07 eV, and adsorption energies by a mean of 0.04 eV (1% of their mean size) and at most 0.11 eV. In one more the two cells' lowest sites were unlike structures, 1.1 eV apart."], "meanings": "An adsorption energy is from the clean slab and the free atom, and is negative where the atom binds. A barrier for hopping is the highest saddle on the lowest route that was found from the adatom's lowest site to a copy of it, less that site's energy. A structure counts as rearranged, and not as a site, if an atom of the slab has left its place, or if the adatom lies over 2 Å below where it would touch the slab from above (by covalent radii).", "energies_eV": {"barrier for hopping, in the easiest direction": {"r²SCAN+rVV10": 0.167, "PBEsol": 0.184, "RPBE": 0.088}, "adsorption energy": {"r²SCAN+rVV10": -4.665, "PBEsol": -5.128, "RPBE": -4.343}}, "agreement_between_methods": ["The barrier for hopping spans 0.096 eV among these 3 methods, or 66% of their mean size.", "The adsorption energy spans 0.785 eV among these 3 methods, or 17% of their mean size.", "They agree on the sign of each energy that more than one of them gives."], "rates_per_second": {"about": "At 25, 100, 250 and 400 °C, for crossing one copy of that saddle from the site that its barrier counts from, by transition-state theory with no tunnelling or recrossing. Every method takes r²SCAN+rVV10's prefactors, which treat the adatom alone, on a held slab, as a quantum harmonic oscillator. The prefactors haven't been checked against measurements, and an error of 0.1 eV in a barrier changes a rate 49-fold at 25 °C and 5.6-fold at 400 °C.", "hopping, in the easiest direction": {"prefactor": "2.0e13, 1.9e13, 1.9e13, 1.8e13 (from vibrations of 9.4, 17.4 and 17.4 THz at the site, and 6.4 and 24.5 THz across the saddle)", "note": "The barrier is under 3 kT from 100 °C in RPBE, and from 400 °C in r²SCAN+rVV10. The motion is then no longer by separate hops, and the rate is only a scale.", "r²SCAN+rVV10": "3.0e10, 1.1e11, 4.6e11, 1.0e12", "PBEsol": "1.5e10, 6.3e10, 3.1e11, 7.7e11", "RPBE": "6.5e11, 1.2e12, 2.6e12, 4.0e12", "fastest_over_slowest": "42, 20, 8.4, 5.2"}}, "routes_in_r²SCAN+rVV10": {"barrier for hopping, in the easiest direction": "Routes of this height span the whole plane. On the corrected potential one of them has 4 moves, of 0.9, 0.8, 0.8 and 0.9 Å, and advances by (-2.9, 0.0) Å."}, "sites_and_saddles_in_r²SCAN+rVV10": {"lowest site": {"place": "an fcc hollow (above no atom of the second layer)", "nearest_neighbours_A": "3 Au at 2.01", "height_over_the_clean_slab's_outermost_atom_A": 0.78, "most_displaced_atom_of_the_slab": "Au, by 0.34 Å", "adatom's_Bader_charge_e": 0.71, "adatom's_Hirshfeld_moment_muB": 0.0, "change_in_the_work_function_eV": 0.04, "atoms_around_the_adatom_A": "B 0.00 0.00 0.00; Au 0.00 1.93 -0.56; Au -1.67 -0.97 -0.57; Au 1.67 -0.96 -0.57; Au -2.90 1.68 -0.80; Au 2.90 1.67 -0.80; Au 0.00 -3.35 -0.80; Au -1.42 0.82 -3.13; Au 1.43 0.82 -3.13; Au 0.00 -1.65 -3.13"}, "saddle of the hop": {"energy_over_the_lowest_site_eV": 0.167, "nearest_neighbours_A": "1 Au at 1.96, 1 Au at 1.99, 1 Au at 2.18", "height_over_the_clean_slab's_outermost_atom_A": 0.66, "most_displaced_atom_of_the_slab": "Au, by 1.00 Å, with its neighbours 1 B at 1.96, 1 Au at 2.62, 1 Au at 2.79, 1 Au at 2.86 Å", "adatom's_Bader_charge_e": 0.62, "adatom's_Hirshfeld_moment_muB": 0.0, "change_in_the_work_function_eV": 0.03, "adatom's_rough_share_of_the_motion_along_the_path": 0.52, "atoms_around_the_adatom_A": "B 0.00 0.00 0.00; Au 0.71 -1.82 0.15; Au -1.13 1.54 -0.53; Au 1.80 1.09 -0.55; Au -2.07 -1.18 -0.59; Au 0.46 0.35 -3.04; Au 3.42 -1.35 -0.63; Au -0.92 -2.14 -3.02; Au -2.39 0.39 -3.03; Au 0.52 3.84 -0.67; Au -0.97 -3.89 -0.65; Au 1.91 -2.11 -3.01; Au -3.93 1.22 -0.69"}}, "clean_surface": {"work_function_eV": {"r²SCAN+rVV10": 5.18, "PBEsol": 5.23, "RPBE": 4.95}, "top_layer's_d_band_centre_from_the_Fermi_level_eV": {"r²SCAN+rVV10": {"Au": -3.71}}}, "free_atom": {"moment_muB": {"r²SCAN+rVV10": 1.0, "PBEsol": 1.0, "RPBE": 1.0}}, "run_times": ["r²SCAN+rVV10 relaxation of a bulk metal in the DFT code (1 atoms): 8 s on 8 vCPUs (AMD EPYC).", "r²SCAN+rVV10 relaxation of a clean slab (64 atoms): 400 s on 16 vCPUs (AMD EPYC).", "search for sites and paths on the learned potential PET-MAD-S v1.6.0 (65 atoms): 137 s on 8 vCPUs (AMD EPYC).", "r²SCAN+rVV10 single points that steer the search in the DFT code, 2 runs (65 atoms): 11 to 16 s each on one H100.", "search for sites and paths on the learned potential PET-OMAD-S v1.0.0, corrected to the DFT points so far, 4 runs (65 atoms): 81 to 128 s each on 8 vCPUs (AMD EPYC, Intel Xeon).", "r²SCAN+rVV10 points that settle a minimum, and its search for lower states, in the DFT code, 2 runs (65 atoms): 33 to 43 s each on one H100.", "r²SCAN+rVV10 points that settle a saddle, and its search for lower states, in the DFT code (65 atoms): 36 s on one H100.", "r²SCAN+rVV10 single point of a clean slab, with the search for lower states, in the DFT code (64 atoms): 299 s on 16 vCPUs (AMD EPYC).", "r²SCAN+rVV10 states of a free atom in the DFT code (1 atoms): 117 s on 8 vCPUs (AMD EPYC).", "r²SCAN+rVV10 single points for the adatom's vibrations in the DFT code, 2 runs (65 atoms): 22 to 23 s each on one H100.", "PBEsol relaxation of a bulk metal in the DFT code (1 atoms): 7 s on 8 vCPUs (AMD EPYC).", "PBEsol relaxation of a clean slab, 2 runs (64 atoms): 18 to 185 s each on 16 vCPUs (AMD EPYC).", "PBEsol single point of a clean slab, with the search for lower states, in the DFT code (64 atoms): 193 s on 16 vCPUs (AMD EPYC).", "PBEsol states of a free atom in the DFT code (1 atoms): 43 s on 8 vCPUs (AMD EPYC).", "PBEsol points that settle a minimum, and its search for lower states, in the DFT code, 2 runs (65 atoms): 25 to 26 s each on one H100.", "PBEsol points that settle a saddle, and its search for lower states, in the DFT code (65 atoms): 46 s on one H100.", "RPBE relaxation of a bulk metal in the DFT code (1 atoms): 7 s on 8 vCPUs (AMD EPYC).", "RPBE relaxation of a clean slab, 2 runs (64 atoms): 19 to 195 s each on 16 vCPUs (AMD EPYC).", "RPBE single point of a clean slab, with the search for lower states, in the DFT code (64 atoms): 187 s on 16 vCPUs (AMD EPYC).", "RPBE states of a free atom in the DFT code (1 atoms): 189 s on 8 vCPUs (Intel Xeon).", "RPBE points that settle a minimum, and its search for lower states, in the DFT code, 2 runs (65 atoms): 26 to 34 s each on one H100.", "RPBE points that settle a saddle, and its search for lower states, in the DFT code (65 atoms): 34 s on one H100."]}